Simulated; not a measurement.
{"formula": "V2Co2Rh", "space_group": "P4/mbm", "property": "orbital make-up of the electronic states", "method": {"name": "r²SCAN, with Löwdin's projections of the states", "program": "our DFT code", "known_error": "In our tests on 61 crystals, our DFT code and VASP agreed within 0.05 eV on a centre and 1 point on a share nine times in ten, but another choice of orbitals often changes a share by 10 to 60% of itself, and typically moves a centre by 0.1 eV, or by 0.3 for an early metal's d and 0.7 for a metal's p."}, "notes": ["Our DFT code projects the states on free atoms' orbitals, made orthogonal by Löwdin's method, and our own script averages over energy, so counts and shares are approximate.", "A shell's centre is the mean energy of the middle 80% of its filled states, over all its element's atoms, and its marks are the means around their 10% and 90% points. Its count includes its share of the bonds, so a formally empty shell has one too.", "Energies are from the Fermi level, and states are counted down to −12 eV, or −17 for V 3d. A shell may have gaps between its marks, so its centre is a mean and needn't be a level. Weight in a distant band can pull a mark far out, and the centre too.", "Densities of states are of both spins, and are converged to about 5%, except beside narrow peaks and in dips. Those at the Fermi level are averaged over about 0.1 eV, so beside a steep edge they take in its tail.", "The rest of the states lies in shells that aren't named, such as most elements' outer s, or in no orbital, as between the atoms. Most metals' empty p shells aren't projected on, so their neighbours' counts and shares take in part of that weight.", "The remaining notes are on the crystal's structure and ground state.", "r²SCAN puts the magnetic metals Cr, Fe and Co too low in energy beside many of their compounds, so one that has been made can seem unstable, most of all where that element is among its competing phases."], "caution": "The crystal's structure or ground state is in some doubt; see the notes after the results.", "values": {"filled_shells": {"V 3d": {"electrons_per_atom": 3.9, "centre_eV": -2.26, "lower_mark_eV": -4.4, "upper_mark_eV": -0.4}, "Co 3d": {"electrons_per_atom": 7.8, "centre_eV": -2.29, "lower_mark_eV": -4.1, "upper_mark_eV": -0.7}, "Rh 4d": {"electrons_per_atom": 8.3, "centre_eV": -2.69, "lower_mark_eV": -4.5, "upper_mark_eV": -0.7}}, "states_at_the_fermi_level_per_eV_per_atom": 0.66, "mean_states_per_eV_per_atom_in_ranges_from_the_fermi_level": {"−1.5 to 0 eV": 1.35, "−0.3 to 0 eV": 1.05, "0 to 0.3 eV": 0.49, "0 to 1.5 eV": 1.01}, "shares_at_the_fermi_level_percent": {"V 3d": 40, "Co 3d": 33, "Rh 4d": 16, "the rest": 11}, "states_at_the_fermi_level_per_eV_per_atom_of_its_element": {"V 3d": 0.66, "Co 3d": 0.55, "Rh 4d": 0.53}}, "structure": {"cell": {"a": 6.612, "c": 2.754}, "sites": [["V", "4g", 0.172, 0.672, 0], ["Co", "4h", 0.3708, 0.8708, 0.5], ["Rh", "2b", 0, 0, 0.5]], "relaxed_in": "r²SCAN", "starting_structure": "a calculated one from the Alexandria database"}, "ground_state": {"method": "r²SCAN", "program": "our DFT code", "energy_above_hull_meV_per_atom": 107, "magnetic_order": "antiferromagnetic", "kind_of_order_is_decided_in_this_method": false}, "notes_on_the_results": {"notes": ["Within 1.5 eV of the Fermi level the density of states, per eV and atom and averaged over about 0.1 eV, is highest (1.81) at the lower end of that range. Within 1.5 eV of the Fermi level it is lowest (0.37) at +0.30 eV.", "The remaining notes are on the crystal's structure and ground state.", "The magnetic order is undecided, since the lowest states are too close to rank with confidence. DFT often gives a metal weak moments that the real one lacks, so this one's may not be real."]}, "run_times": {"this_property": ["Our DFT code, r²SCAN single point with density of states (10 atoms, 468 k-points, 2,400-point k-mesh for the density of states, spin-polarised): 77 s on 16 vCPUs (AMD EPYC)."]}}